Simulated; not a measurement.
{"formula": "BiMgIrO6", "space_group": "P-31c", "property": "infrared spectrum", "method": {"name": "r²SCAN, from the harmonic vibrations at Γ and the Born charges, with those charges from Berry phases, and with the electronic permittivity in PBEsol+U (U = 2.5 eV on Ir)", "program": "dft", "known_error": "In our tests of r²SCAN on 200 measured infrared and Raman lines of 41 crystals, half of the frequencies were within 1.6% and nine in ten within 7%, soft ones worst, but no intensity was compared with a measurement; none of those tests was on a magnet."}, "notes": ["By symmetry, the optical modes are 3A1g + 8Eg, seen in Raman spectra alone; 5A2u + 9Eu, seen in infrared spectra alone; and 4A1u + 5A2g, seen in neither.", "Only a few kinds of bond are examined in naming a mode's motion, so it may also stretch others.", "The lines are at their harmonic, transverse frequencies. Stability away from Γ wasn't calculated. Intensities are areas, averaged over directions and for a mole of the formula as it's written. A relative one has the largest as 100, and is null where symmetry forbids the line. Brackets give the direction of the field that is absorbed. Only the main shares of the kinetic energy are given.", "The remaining notes are on the crystal's structure and ground state.", "The ground state's two gaps alone don't show whether spin–orbit coupling has inverted the bands.", "With spin–orbit coupling a gap in r²SCAN is usually too narrow, unless the bands are inverted, so it needn't be nearer the real one than the gap without.", "The magnetic orders were compared without spin–orbit coupling, which is strong on Ir, and can change which is lowest.", "r²SCAN can choose the wrong magnetic order, or give one to a crystal that really has none."], "caution": "Some of these results are doubtful; see the notes after them.", "structure": {"cell": {"a": 5.364, "c": 8.656}, "sites": [["Bi", "2c", "1/3", "2/3", 0.25], ["Mg", "2b", 0, 0, 0], ["Ir", "2d", "2/3", "1/3", 0.25], ["O", "12i", 0.0348, 0.3609, 0.6282]], "relaxed_in": "r²SCAN", "starting_structure": "a calculated one from the Alexandria database"}, "values": {"infrared_active_lines": 14, "strongest_line_cm-1": 597, "its_intensity_km_per_mol": 3976, "total_intensity_km_per_mol": 16877, "highest_polar_longitudinal_frequency_cm-1": 617, "lines": [{"frequency_cm-1": 57, "symmetry": "A2g", "relative_intensity": null, "raman_active": false, "kinetic_energy": "Bi 91%"}, {"frequency_cm-1": 69, "symmetry": "Eg", "relative_intensity": null, "raman_active": true, "kinetic_energy": "Bi 52%, Ir 34%"}, {"frequency_cm-1": 83, "symmetry": "A2u (∥ c)", "relative_intensity": 0, "raman_active": false, "kinetic_energy": "Bi 54%, Ir 36%"}, {"frequency_cm-1": 110, "symmetry": "A2g", "relative_intensity": null, "raman_active": false, "kinetic_energy": "Ir 79%, O 17%"}, {"frequency_cm-1": 179, "symmetry": "Eu (⊥ c)", "relative_intensity": 11, "raman_active": false, "kinetic_energy": "O 51%, Bi 34%"}, {"frequency_cm-1": 205, "symmetry": "Eg", "relative_intensity": null, "raman_active": true, "kinetic_energy": "Bi 44%, Ir 36%, O 19%"}, {"frequency_cm-1": 208, "symmetry": "Eu (⊥ c)", "relative_intensity": 0, "raman_active": false, "kinetic_energy": "O 34%, Mg 33%, Bi 19%"}, {"frequency_cm-1": 217, "symmetry": "A2u (∥ c)", "relative_intensity": 12, "raman_active": false, "kinetic_energy": "Mg 68%, O 30%"}, {"frequency_cm-1": 250, "symmetry": "Eu (⊥ c)", "relative_intensity": 14, "raman_active": false, "kinetic_energy": "Mg 65%, O 31%"}, {"frequency_cm-1": 257, "symmetry": "Eu (⊥ c)", "relative_intensity": 50, "raman_active": false, "kinetic_energy": "Mg 87%"}, {"frequency_cm-1": 262, "symmetry": "A2u (∥ c)", "relative_intensity": 1, "raman_active": false, "kinetic_energy": "O 61%, Mg 26%"}, {"frequency_cm-1": 269, "symmetry": "A1u", "relative_intensity": null, "raman_active": false, "kinetic_energy": "Mg 90%"}, {"frequency_cm-1": 272, "symmetry": "Eg", "relative_intensity": null, "raman_active": true, "kinetic_energy": "O 99%"}, {"frequency_cm-1": 298, "symmetry": "A2g", "relative_intensity": null, "raman_active": false, "kinetic_energy": "O 95%"}, {"frequency_cm-1": 343, "symmetry": "Eu (⊥ c)", "relative_intensity": 62, "raman_active": false, "kinetic_energy": "O 77%, Ir 19%"}, {"frequency_cm-1": 359, "symmetry": "Eg", "relative_intensity": null, "raman_active": true, "kinetic_energy": "O 82%, Ir 18%"}, {"frequency_cm-1": 373, "symmetry": "A1u", "relative_intensity": null, "raman_active": false, "kinetic_energy": "O 93%"}, {"frequency_cm-1": 401, "symmetry": "A1g", "relative_intensity": null, "raman_active": true, "kinetic_energy": "O 100%"}, {"frequency_cm-1": 408, "symmetry": "A2g", "relative_intensity": null, "raman_active": false, "kinetic_energy": "O 96%"}, {"frequency_cm-1": 423, "symmetry": "Eu (⊥ c)", "relative_intensity": 99, "raman_active": false, "kinetic_energy": "O 89%"}, {"frequency_cm-1": 426, "symmetry": "A2u (∥ c)", "relative_intensity": 1, "raman_active": false, "kinetic_energy": "O 95%"}, {"frequency_cm-1": 431, "symmetry": "A1g", "relative_intensity": null, "raman_active": true, "kinetic_energy": "O 100%"}, {"frequency_cm-1": 450, "symmetry": "A1u", "relative_intensity": null, "raman_active": false, "kinetic_energy": "O 98%"}, {"frequency_cm-1": 452, "symmetry": "Eg", "relative_intensity": null, "raman_active": true, "kinetic_energy": "O 93%"}, {"frequency_cm-1": 465, "symmetry": "Eg", "relative_intensity": null, "raman_active": true, "kinetic_energy": "O 100%"}, {"frequency_cm-1": 475, "symmetry": "Eu (⊥ c)", "relative_intensity": 36, "raman_active": false, "kinetic_energy": "O 98%"}, {"frequency_cm-1": 555, "symmetry": "A2u (∥ c)", "relative_intensity": 33, "raman_active": false, "kinetic_energy": "O 86%", "motion": "stretches Ir–O"}, {"frequency_cm-1": 570, "symmetry": "Eg", "relative_intensity": null, "raman_active": true, "kinetic_energy": "O 96%", "motion": "stretches Ir–O"}, {"frequency_cm-1": 584, "symmetry": "Eg", "relative_intensity": null, "raman_active": true, "kinetic_energy": "O 98%", "motion": "stretches Ir–O"}, {"frequency_cm-1": 595, "symmetry": "Eu (⊥ c)", "relative_intensity": 3, "raman_active": false, "kinetic_energy": "O 99%", "motion": "stretches Ir–O"}, {"frequency_cm-1": 597, "symmetry": "Eu (⊥ c)", "relative_intensity": 100, "raman_active": false, "kinetic_energy": "O 96%", "motion": "stretches Ir–O"}, {"frequency_cm-1": 647, "symmetry": "A1u", "relative_intensity": null, "raman_active": false, "kinetic_energy": "O 99%", "motion": "stretches Ir–O"}, {"frequency_cm-1": 673, "symmetry": "A2g", "relative_intensity": null, "raman_active": false, "kinetic_energy": "O 89%", "motion": "stretches Ir–O"}, {"frequency_cm-1": 679, "symmetry": "A1g", "relative_intensity": null, "raman_active": true, "kinetic_energy": "O 100%", "motion": "stretches Ir–O"}]}, "ground_state": {"method": "r²SCAN", "program": "dft", "energy_above_hull_meV_per_atom": 67, "magnetic_order": "antiferromagnetic"}, "notes_on_the_results": {"notes": ["For one entry of the Born tensor of the site Ir, r²SCAN gives 11.83 e and HSE06 gives 15.90 e. So large a difference is rare in our runs, and either calculation's Born charges may be far off, as may any figure that rests on them.", "HSE06 gave no electronic permittivity. The response to a field didn't converge with the k-points of our usual mesh, and no finer one was run. So PBEsol stood in for HSE06, with a U of 2.5 eV on Ir. In our tests PBEsol+U's value was 8 to 34% above HSE06's in seven magnets, and 81% in one with a narrow gap, so it doesn't compare well with another crystal's in HSE06.", "The second strongest line, at 423 cm⁻¹, is 99% as strong as the strongest, so a small error could make them change places.", "The Born charges, as means over directions and each element's atoms, are 4.94 for Bi, 3.31 for Mg, 9.46 for Ir and −2.95 for O. A line's dipole needn't follow from the mean Born charges, since their principal values run from 2.04 to 6.40 for Bi, from 4.70 to 11.83 for Ir and from −5.61 to −1.26 for O.", "Spin–orbit coupling may invert the bands, and these values, which leave it out, could then be far off.", "The remaining notes are on the crystal's structure and ground state.", "Without a U, the gap in r²SCAN of a compound with moments on an open d shell can be several times too narrow."]}, "run_times": {"this_property": ["r²SCAN finite-difference Γ-point phonons with their ground state (18 atoms, 245 k-points, spin-polarised): 9.7 min on 16 vCPUs (Intel Xeon).", "r²SCAN single point with Berry-phase polarisation, 10 runs (18 atoms, 245 k-points, spin-polarised): 16 to 80 s each on 16 vCPUs, summing to 8.6 min.", "HSE06 single point (18 atoms, 48 k-points, spin-polarised): 79 s on 16 vCPUs (Intel Xeon).", "HSE06 DFPT permittivity and Born charges with their ground state (18 atoms, 48 k-points, 4×4×4 k-mesh for the field's response in a reduced basis, 18-point k-mesh for the exact exchange in that response, spin-polarised): 55 min on 32 vCPUs (Intel Xeon).", "PBEsol+U single point, 9 runs (18 atoms, spin-polarised): from 11 s to 27 s (both of those: 48 k-points) on 4 vCPUs, summing to 2.6 min.", "PBEsol+U search for the lowest filling of the orbitals, 2 runs (18 atoms, 18 k-points, spin-polarised, light settings): 10 s each on 4 vCPUs.", "PBEsol+U single point with band energies, 3 runs (18 atoms, 245 k-points, spin-polarised): from 18 s (bands at 36 k-points) to 28 s (bands at 48 k-points) on 16 vCPUs (Intel Xeon), summing to 70 s.", "PBEsol+U DFPT permittivity and Born charges with their ground state (18 atoms, 245 k-points, 605-point k-mesh for the density and further k-points of its own for the field's response, spin-polarised): 3.4 min on 32 vCPUs (Intel Xeon).", "Together these used 37 vCPU-hours."]}}